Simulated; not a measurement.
{"formula": "Mg3Ag4", "space_group": "I4/mmm", "property": "surface energy and work function", "of": {"face": "(1 0 1)", "termination": "half a plane of Mg, with Mg at 0.47 Å and Ag at 0.94 Å beneath it as cut"}, "method": {"name": "r²SCAN on a slab", "program": "dft", "known_error": "In our r²SCAN tests, work functions were 0.2 eV too low on average and up to 0.7 (37 faces of 16 crystals), and five elements' mean surface energies within 21% of measurement; compounds' are untested."}, "notes": ["The surface stress is rough: in our test on one face of a metal, it went from 0.8 to 1.9 N/m with the mesh and the thickness.", "The cut leaves half of one plane on each side, and a face that ends in a whole plane can have very different values.", "The slab is bare and stoichiometric. A learned potential (PET-OMat) chose its cut and starting positions, from which r²SCAN relaxed it. A reconstruction may have been missed, and no other thickness was tried."], "structure": {"cell": {"a": 3.315, "c": 22.775}, "sites": [["Mg", "2a", 0, 0, 0], ["Mg", "4e", 0, 0, 0.1445], ["Ag", "4e", 0, 0, 0.2857], ["Ag", "4e", 0, 0, 0.4276]], "relaxed_in": "r²SCAN", "starting_structure": "a calculated one from the Alexandria database", "slab": {"atoms": 56, "thickness_A": 13.1, "surface_cell": {"a": 3.32, "b": 23.02, "gamma": 90.0}}}, "values": {"surface_energy_J_per_m2": 1.12, "work_function_eV": 3.68, "tensile_surface_stress_averaged_over_directions_N_per_m": 1.4, "outer_atoms_move_out_from_slab_middle_A": {"Mg": -0.15}}, "ground_state": {"method": "r²SCAN", "program": "dft", "energy_above_hull_meV_per_atom": 9, "magnetic_order": "none"}, "notes_on_the_results": {"notes": ["The cut breaks 31.5 Mg–Ag (2.83 to 2.87 Å), 15.7 Ag–Ag (2.85 to 3.32 Å) and 10.5 Mg–Mg (3.29 to 3.32 Å) bonds per nm², for the two new faces together.", "Another cut of this face gives 1.09 J/m²."]}, "run_times": {"this_property": ["The learned potential PET-OMat, first guess at the structure, which DFT may not use (7 atoms): 11 s on 4 vCPUs (AMD EPYC).", "The learned potential PET-OMat, screening and relaxations of candidate slabs, 3 runs (at most 112 atoms): from 14 s (1 face) to 2.8 min (14 faces) on 16 vCPUs, summing to 3.8 min.", "r²SCAN relaxation in a fixed cell, 3 runs (cell with vacuum): from 66 s (35 atoms, 32 k-points, 5 steps) to 2.0 min (56 atoms, 22 k-points, 4 steps) on 16 vCPUs (Intel Xeon), summing to 4.3 min.", "r²SCAN relaxation in a fixed cell (7 atoms, 121 k-points, cell with vacuum, 5 steps): 29 s on 4 vCPUs (Intel Xeon).", "r²SCAN single point, 4 runs: from 17 s (14 atoms, 1,020 k-points) to 86 s (35 atoms, 60 k-points, cell with vacuum) on 16 vCPUs, summing to 3.7 min.", "r²SCAN single point, 4 runs (7 atoms): from 24 s (289 k-points, cell with vacuum) to 2.6 min (1,700 k-points) on 4 vCPUs (Intel Xeon), summing to 7.0 min.", "Together these used 3.7 vCPU-hours.", "These runs were for 4 cuts of its faces together."]}}